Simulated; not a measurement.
{"formula": "DyErCl6", "space_group": "C2", "property": "effective masses", "method": {"name": "r²SCAN+rVV10 without spin–orbit coupling or phonons, as the bare bands' conductivity masses, averaged over each edge's carriers at 300 K", "program": "Our DFT code and BoltzTraP2 26.3.1", "known_error": "We have no test with 4f electrons in the core, and in our tests against HSE06 with spin–orbit coupling, r²SCAN's mean masses were 8% off for the electrons of 12 semiconductors and 13% off for the holes of nine, which were mostly too light."}, "notes": ["The layers lie in the ab plane.", "A carrier's mass is the harmonic mean over directions.", "The distance to the next band is the least at one k-point, among the states within 0.1 eV of the edge.", "Real 4f levels, which are left out, can lie within the gap, and then take the place of a band edge.", "Coordinates of k are in the reciprocal axes of the conventional cell.", "The remaining notes are on the crystal's structure and ground state.", "Dy and Er are calculated as trivalent, with their 4f electrons held in the core, so those moments and levels are left out. Their PAW files are pslibrary's, regenerated with an added f projector that was set by agreement with VASP.", "The gap in r²SCAN+rVV10 is usually too narrow, but the 4f levels that are left out, above all Pr's and Tb's, can really lie inside a wide gap, and make the real one narrower still."], "values": {"electron_mass_mₑ": 1.3, "electron_masses_by_direction_mₑ": {"along b": 1.0, "at 9° from [101]": 1.2, "at 13° from [10−1]": 2.0}, "electron_mass_within_layers_mₑ": 1.2, "electron_density_of_states_mass_mₑ": 1.8, "effective_density_of_conduction_states_at_300_K_per_cm3": 5.9e+19, "conduction_bottom_at": "zone-boundary point k = (0, 1, 0)", "distance_to_the_next_conduction_band_eV": 0.08, "hole_mass_mₑ": 2.0, "hole_masses_by_direction_mₑ": {"at 2° from the normal to the ab plane": 0.89, "at 2° from a": 4.6, "along b": 5.4}, "hole_mass_within_layers_mₑ": 5.0, "hole_density_of_states_mass_mₑ": 3.0, "effective_density_of_valence_states_at_300_K_per_cm3": 1.3e+20, "valence_top_at": "Γ", "distance_to_the_next_valence_band_eV": 0.19}, "structure": {"cell": {"a": 6.791, "b": 11.718, "c": 6.323, "beta": 110.82}, "sites": [["Dy", "2a", 0, 0, 0], ["Er", "2a", 0, 0.3327, 0], ["Cl", "4c", 0.2202, 0.1679, 0.252], ["Cl", "4c", 0.2389, 0.3435, 0.7558], ["Cl", "4c", 0.2431, 0.9876, 0.7551]], "relaxed_in": "r²SCAN+rVV10", "starting_structure": "a calculated one from the Open Quantum Materials Database"}, "ground_state": {"method": "r²SCAN+rVV10", "program": "our DFT code", "energy_above_hull_meV_per_atom": 25, "magnetic_order_without_4f_moments": "none"}, "run_times": {"this_property": ["Our DFT code, r²SCAN+rVV10 single point with band energies, 5 runs (8 atoms, 36 k-points): from 11 s (bands at 76 k-points) to 26 s (bands at 320 k-points) on 16 vCPUs (Intel Xeon), summing to 85 s.", "BoltzTraP2, band interpolation and Boltzmann transport (8 atoms, 8 bands, 591 irreducible k-points): 11 s on 4 vCPUs (Intel Xeon).", "Together these used 23 vCPU-minutes."]}}